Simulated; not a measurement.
{"formula": "CuMg2AlSe4", "space_group": "I-42m", "property": "point defect", "of": {"defect": "Cu vacancy"}, "method": {"name": "DD-RSH-CAM supercell at one k-point, with the atoms held where r²SCAN left them after a search in PBEsol, and corrected for its size", "program": "VASP 6.6.1, with our DFT code for the band gap and the permittivities, and pydefect 0.10.1 for the correction", "known_error": "This sort of defect wasn't checked systematically, but donors' levels deeper than 0.1 eV were 0.4 eV from measured ones on average, and anion vacancies' 0.2 eV."}, "notes": ["Charges from +1 to −1 were calculated, in a supercell of 48 atoms whose images lie 10.8 Å apart. There, at one mean-value k-point, away from Γ, VASP relaxed six defect structures with PBEsol, and then, with r²SCAN, the best at each charge that the defect held. A relaxation stops, often at its first step in the second functional, once it is predicted to gain under 4 meV more in the first or 8 meV in the second, and that gain is counted. One that runs out of steps may have up to 50 meV left. The size correction (after Kumagai and Oba) uses a static permittivity of 7.5 to 7.7 by axis.", "The remaining notes are on the crystal's structure and ground state.", "r²SCAN puts Cu's and Ag's filled d levels too high, so such a compound's gap is typically 0.6 to 1.1 eV too narrow, and can close."], "values": {"host_band_gap_eV": 3.69, "stable_charges": [0, -1], "further_charges_may_be_stable": true, "transition_levels": [{"charges": "0/-1", "above_valence_band_eV": 1.62, "below_conduction_band_eV": 2.07}]}, "structure": {"cell": {"a": 5.767, "c": 11.493}, "sites": [["Cu", "2a", 0, 0, 0], ["Mg", "4d", 0, 0.5, 0.25], ["Al", "2b", 0, 0, 0.5], ["Se", "8i", 0.2457, 0.2457, 0.3844]], "relaxed_in": "r²SCAN", "starting_structure": "a calculated one from the Alexandria database"}, "ground_state": {"method": "r²SCAN", "program": "our DFT code", "energy_above_hull_meV_per_atom": 18, "magnetic_order": "none"}, "notes_on_the_results": {"notes": ["VASP then ran DD-RSH-CAM on two of the defect's structures and on the perfect cell, with the atoms held. Those are the states that were stable in r²SCAN or might become so, and the hybrid hasn't tested any other charge. The valence-band top is the perfect cell's highest level, moved by r²SCAN's step from its k-point to the true top, and the gap of 3.7 eV is DD-RSH-CAM's by our DFT code. DD-RSH-CAM's share of exact exchange falls from 100% at short range to 18% at long range, which is the inverse of the crystal's electronic permittivity, and is half way between at 0.4 Å. In our tests DD-RSH-CAM gives Cu₂O its measured gap, but makes those of CuCl, CuBr and CuI 0.5 to 0.8 eV too wide.", "As the Fermi level rises through the gap, the defect's charge goes from 0 to −1. (0/−1) lies 1.62 eV above the valence-band top and 2.07 eV below the conduction-band bottom. No positive state was found to be stable in the gap (but no starting structure put a second hole into the first one's distortion).", "Counting from the valence-band top, the study from r²SCAN's energies, in HSE06's gap of 2.7 eV, has (0/−1) at 0.48 eV. That puts (0/−1) 2.23 eV below HSE06's conduction-band bottom. That study's energy at a charge of 0 isn't plain r²SCAN's, whose self-interaction tends to spread a carrier. The trapped hole's energy is taken from its orbital, as calculated in the same structure without that carrier.", "At a charge of −1, its 4 nearest Se (at first 2.46 Å away) move by under 0.05 Å on average. At a charge of 0, with one unpaired electron and 94% of the atoms' spin on one Cu, its 4 nearest Se (at first 2.46 Å away) move by under 0.05 Å on average.", "With self-interaction taken out, the study in r²SCAN traps a hole 0.48 eV from the valence-band top, at a charge of 0. Methods can differ by half an eV or more on such a carrier, even on one structure."]}, "run_times": {"this_property": ["Our DFT code, r²SCAN DFPT permittivity and Born charges with their ground state (8 atoms, 75 k-points, further k-points of its own for the field's response): 65 s on 4 vCPUs (AMD EPYC).", "Our DFT code, RPA@r²SCAN dielectric matrix at one q-point with its ground state (8 atoms, 4 k-points, 797 empty bands, 150 eV screening cutoff): 19 s on 16 vCPUs (AMD EPYC).", "Our DFT code, DD-RSH-CAM single point (8 atoms, 75 k-points): 44 s on 16 vCPUs (AMD EPYC).", "Our DFT code, DD-RSH-CAM's screened stand-in single point with band energies (8 atoms, 75 k-points, bands at 2 k-points): 61 s on 16 vCPUs (AMD EPYC).", "Our DFT code, r²SCAN single point (8 atoms, 75 k-points): 10 s on 4 vCPUs (AMD EPYC).", "Our DFT code, HSE06 single point with band energies (8 atoms, 75 k-points, bands at 2 k-points): 40 s on 16 vCPUs (AMD EPYC).", "Our DFT code, r²SCAN single point with band energies (8 atoms, 5×5×5 k-mesh, bands at 4 k-points): 11 s on 4 vCPUs (AMD EPYC).", "Our DFT code, r²SCAN DFPT Γ-point phonons, permittivity and Born charges with their ground state (8 atoms, 75 k-points, further k-points of its own for the field's response): 34 s on 16 vCPUs (AMD EPYC).", "pydefect, finite-size charge corrections, 10 runs: 2 to 3 s each on 4 vCPUs, summing to 27 s.", "Its runs, timed or not, include those on the perfect crystal, and the semilocal search for the defect's structures."]}}